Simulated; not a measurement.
{"formula": "RbTi2Br9", "space_group": "P2/c", "property": "point defect", "of": {"defect": "Se on Br's site", "site": ["Br", "2f", 0.5, 0.4571, 0.25]}, "method": {"name": "HSE06 supercell at one k-point, with the atoms held where r²SCAN+rVV10 left them after a search in PBEsol, and corrected for its size", "program": "VASP 6.6.1, with our DFT code for the band gap and the permittivities, and pydefect 0.10.1 for the correction"}, "notes": ["Charges from +1 to −1 were calculated, in a supercell of 48 atoms whose images lie 11.6 Å apart. There, at one mean-value k-point, away from Γ, VASP relaxed eleven defect structures with PBEsol, and then, with r²SCAN+rVV10, the best at each charge that the defect held. A relaxation stops, often at its first step in the second functional, once it is predicted to gain under 4 meV more in the first or 8 meV in the second, and that gain is counted. One that runs out of steps may have up to 50 meV left. The size correction (after Kumagai and Oba) uses a static permittivity of 6.6 to 10.7 by axis. Of three sites it is on the one that is lowest at a charge of −1, by 0.16 and 0.19 eV in PBEsol. Its other charges were started only there, and on another site its levels may differ. Of the five sites that Br has, only three were calculated.", "Only the nearest neighbours are listed, so longer bonds may be left out.", "The remaining notes are on the crystal's structure and ground state.", "The gap of a halide in r²SCAN+rVV10 is typically 25 to 35% too narrow, by our tests."], "caution": "Some of these results are doubtful; see the notes after them.", "values": {"host_band_gap_eV": 2.69, "stable_charges": [1, 0, -1], "transition_levels": [{"charges": "+1/0", "above_valence_band_eV": 1.13, "below_conduction_band_eV": 1.56}, {"charges": "0/-1", "above_valence_band_eV": 1.7, "below_conduction_band_eV": 0.99}]}, "structure": {"cell": {"a": 9.571, "b": 6.518, "c": 12.564, "beta": 113.09}, "sites": [["Rb", "2e", 0, 0.0856, 0.25], ["Ti", "4g", 0.3233, 0.245, 0.6321], ["Br", "2f", 0.5, 0.4571, 0.25], ["Br", "4g", 0.1067, 0.3985, 0.6534], ["Br", "4g", 0.2036, 0.0782, 0.0553], ["Br", "4g", 0.2944, 0.4022, 0.4541], ["Br", "4g", 0.4112, 0.0904, 0.8443]], "relaxed_in": "r²SCAN+rVV10", "starting_structure": "a guess, made by putting other elements into another crystal's structure, and relaxing or resizing it with learned potentials"}, "ground_state": {"method": "r²SCAN+rVV10", "program": "our DFT code", "energy_above_hull_meV_per_atom": 5, "magnetic_order": "none"}, "notes_on_the_results": {"notes": ["VASP then ran HSE06 on three of the defect's structures and on the perfect cell, with the atoms held. Those are the states that were stable in r²SCAN or might become so, and the hybrid hasn't tested any other charge. The valence-band top is the perfect cell's highest level, moved by r²SCAN's step from its k-point to the true top, and the gap of 2.7 eV is HSE06's by our DFT code.", "As the Fermi level rises through the gap, the defect's charge goes from +1 to 0, then −1. (+1/0) lies 1.13 eV above the valence-band top and 1.56 eV below the conduction-band bottom. (0/−1) lies 1.70 eV above the valence-band top and 0.99 eV below the conduction-band bottom.", "Counting from the valence-band top, the study from r²SCAN+rVV10's energies, in the same gap, has (+1/0) at 0.91 eV; (0/−1) at 1.63 eV.", "At a charge of −1, it has 2 Ti at 2.44 Å, where Br had 2 Ti at 2.62 Å. At a charge of 0, with one unpaired electron and 65% of the atoms' spin on one Se, it has 2 Ti at 2.60 Å, where Br had 2 Ti at 2.62 Å. At a charge of +1, it has 1 Br at 2.36 Å and 2 Ti at 2.63 Å, where Br had 2 Ti at 2.62 Å, and lies 0.8 Å off the site.", "HSE06 often makes so wide a gap too narrow, by a few tenths of an eV or, in the widest, by over 2 eV, so levels may lie further from one edge or both than is given, and one just inside the true gap may be missed."], "on_the_method": {"known_error": "Only two deep acceptors' levels were checked, which were 0.06 and 0.13 eV deeper than measured."}}, "run_times": {"this_property": ["Our DFT code, r²SCAN single point (24 atoms, 12 k-points): 10 s on 4 vCPUs (Intel Xeon).", "Our DFT code, r²SCAN single point (24 atoms, 60 k-points): 14 s on 16 vCPUs (Intel Xeon).", "Our DFT code, r²SCAN single point with band energies, 4 runs (24 atoms): from 10 s (45 k-points, bands at 4 k-points) to 16 s (12 k-points, bands at 55 k-points) on 16 vCPUs, summing to 54 s.", "Our DFT code, HSE06 single point with band energies (24 atoms, 12 k-points, bands at 3 k-points): 2.4 min on 32 vCPUs (Intel Xeon).", "Our DFT code, r²SCAN DFPT Γ-point phonons, permittivity and Born charges with their ground state (24 atoms, 24 k-points, further k-points of its own for the field's response): 94 s on 16 vCPUs (AMD EPYC).", "pydefect, finite-size charge corrections, 12 runs: 2 to 4 s each on 4 vCPUs, summing to 28 s.", "Its runs, timed or not, include those on the perfect crystal, and the semilocal search for the defect's structures."]}}